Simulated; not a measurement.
{"formula": "Fe2Ni8Rh", "space_group": "C2/m", "property": "electric field gradients and quadrupole couplings", "method": {"name": "r²SCAN", "program": "our DFT code", "known_error": "In our tests on 74 crystals, none a known magnet or with a U, 83 quadrupole couplings lay typically 10% from the measured ones, but small ones can be far off, and in four salts with nearly degenerate d orbitals Fe's Mössbauer splittings were mostly 1.6 to 3 times too large."}, "notes": ["The gradients are for atoms at rest. Vzz is the tensor's principal value of largest size. A coupling is the size of eQVzz/h, for the isotope's tabulated quadrupole moment Q (Stone, IAEA, INDC(NDS)-0833, 2021). A site's number counts its element's sites in the structure's order.", "The gradient at Ni1, Ni2, Ni3 and Ni4 is less sure than the known error says. In our repeats of gradients over 0.3 × 10²¹ V/m² that passed our other checks, our DFT code's and VASP's sizes differed by over a quarter at 17 of 48 sites of Ni and 12 of 44 of Ir, against 4% of all others.", "The gradients are those of the magnetic state, whose order, uneven filling of the orbitals or slight distortion can give a site a gradient or an asymmetry that the structure's symmetry forbids. Where it makes a site's atoms differ, the largest is given. An NQR line leaves out the hyperfine field of that order, which would split it.", "The remaining notes are on the crystal's structure and ground state.", "r²SCAN puts the magnetic metals Cr, Fe and Co too low in energy beside many of their compounds, so one that has been made can seem unstable, most of all where that element is among its competing phases.", "r²SCAN can give a metal moments that are too large, or that the real one lacks, and can choose the wrong order."], "caution": "Some of these results are doubtful; see the notes after them.", "structure": {"cell": {"a": 12.772, "b": 3.538, "c": 5.619, "beta": 105.41}, "sites": [["Fe", "4i", 0.3602, 0, 0.8133], ["Ni", "4i", 0.0912, 0, 0.4598], ["Ni", "4i", 0.1837, 0, 0.9048], ["Ni", "4i", 0.2723, 0, 0.3651], ["Ni", "4i", 0.4528, 0, 0.2782], ["Rh", "2a", 0, 0, 0]], "relaxed_in": "r²SCAN", "starting_structure": "a calculated one from the Alexandria database"}, "values": {"sites": {"Fe": {"Vzz_1e21_V_per_m2": 0.89, "asymmetry": 0.88}, "Ni1": {"Vzz_1e21_V_per_m2": 1.02, "asymmetry": 0.08, "Vzz_axis": "at 51° to its shortest bond (to Ni)", "isotope": "61Ni", "quadrupole_coupling_size_MHz": 4.0, "highest_NQR_line_MHz": 2.0}, "Ni2": {"Vzz_1e21_V_per_m2": -1.42, "asymmetry": 0.12, "Vzz_axis": "at 40° to its shortest bond (to Fe)", "isotope": "61Ni", "quadrupole_coupling_size_MHz": 5.58, "highest_NQR_line_MHz": 2.8}, "Ni3": {"Vzz_1e21_V_per_m2": -1.96, "asymmetry": 0.24, "Vzz_axis": "at 28° to its shortest bond (to Fe)", "isotope": "61Ni", "quadrupole_coupling_size_MHz": 7.66, "highest_NQR_line_MHz": 3.87}, "Ni4": {"Vzz_1e21_V_per_m2": -1.8, "asymmetry": 0.39, "Vzz_axis": "at 46° to its shortest bond (to Ni)", "isotope": "61Ni", "quadrupole_coupling_size_MHz": 7.06, "highest_NQR_line_MHz": 3.61}, "Rh": {"Vzz_1e21_V_per_m2": -1.01, "asymmetry": 0.37}}}, "ground_state": {"method": "r²SCAN", "program": "our DFT code", "energy_above_hull_meV_per_atom": 29, "magnetic_order": "ferromagnetic"}, "notes_on_the_results": {"notes": ["By Löwdin's projections, Ni2's d orbitals hold 8.81 electrons, and dxy + dx²−y² − (dxz + dyz)/2 − dz² is −0.04, with z along the axis of Vzz; Ni3's d orbitals hold 8.81 electrons, and dxy + dx²−y² − (dxz + dyz)/2 − dz² is −0.07, with z along the axis of Vzz; Ni4's d orbitals hold 8.79 electrons, and dxy + dx²−y² − (dxz + dyz)/2 − dz² is −0.04, with z along the axis of Vzz. These counts move charge from anions to cations, so they compare only between sites with like neighbours, and to about 0.03 electron. A positive imbalance makes Vzz more positive, but uneven p orbitals, which aren't counted, often outweigh it.", "At Fe and Rh, a coarser mesh of k-points may change the gradient by up to a quarter, or by 0.04 × 10²¹ V/m² where it is small.", "Where the asymmetry is near 1, Vzz's sign and axis say little.", "The remaining notes are on the crystal's structure and ground state.", "The ground state leaves out spin–orbit coupling, which is strong on Rh, and can change or remove the moments, and with them the order and any gap."]}, "run_times": {"this_property": ["Our DFT code, r²SCAN single point with electric field gradients, 2 runs (11 atoms, spin-polarised): 72 s (800 k-points) and 2.9 min (1,600 k-points) on 16 vCPUs (AMD EPYC).", "Our DFT code, r²SCAN single point (11 atoms, 800 k-points, spin-polarised): 1.7 min on 16 vCPUs (AMD EPYC).", "Together these used 92 vCPU-minutes."]}}